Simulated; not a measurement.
{"formula": "Y2Ti2O7", "space_group": "Fd-3m", "property": "relaxed structure and ground state", "method": {"name": "SCAN", "program": "VASP 6.6.1", "in_general": "The crystal is relaxed with density functional theory in VASP, a plane-wave PAW code, using SCAN, a meta-GGA functional, with spin. DFT starts from a learned potential's guess (PET-MAD or PET-OMat) where that lies near the starting structure, and from the starting structure too where the guess goes far. A few collinear magnetic orders are tried wherever a moment survives, and the relaxation keeps the starting symmetry unless such an order lowers it. All this is at 0 K, for perfectly ordered crystals, without zero-point energy, spin–orbit coupling, a Hubbard U or long-range dispersion forces. VASP gives the energies, forces and stresses, and our own optimiser moves the atoms and the cell, with the stress corrected for the finite cutoff."}, "structure": {"origin_choice": 2, "cell": {"a": 10.084}, "sites": [["Y", "16c", 0, 0, 0], ["Ti", "16d", 0.5, 0.5, 0.5], ["O", "8a", 0.125, 0.125, 0.125], ["O", "48f", 0.4205, 0.125, 0.125]], "relaxed_in": "SCAN", "starting_structure": "a measured one from the Crystallography Open Database", "before_relaxation": {"space_group": "Fd-3m", "origin_choice": 2, "cell": {"a": 10.099}, "sites": [["Y", "16c", 0, 0, 0], ["Ti", "16d", 0.5, 0.5, 0.5], ["O", "8a", 0.125, 0.125, 0.125], ["O", "48f", 0.4247, 0.125, 0.125]]}}, "values": {"volume_Å3_per_atom": 11.65, "density_g_per_cm3": 4.99, "formation_energy_eV_per_atom": -3.692, "band_gap_eV": 3.31, "least_direct_gap_eV": 3.33, "magnetic_order": "none"}, "measured": ["Measured at 293 K: a = 10.099 Å (Chtoun et al., European Journal of Solid State and Inorganic Chemistry 34, 553, 1997; COD 4030878). The relaxed volume is 0.4% smaller. In the measured cell, the relaxed fractional coordinates put every atom within 0.05 Å of its measured place."], "notes_on_the_results": {"notes": ["Relaxed Y₂Ti₂O₇: space group Fd-3m, 22 atoms in the primitive cell, 11.65 Å³ per atom, 4.99 g/cm³", "Neighbours: Y has 8 O (2 at 2.18 and 6 at 2.48 Å, the nearest two 180° apart). Ti has 6 O at 1.95 Å [TiO₆ octahedron, angles 84 to 96°]. O1 has 4 Y at 2.18 Å. O2 has 2 Ti at 1.95 Å (132° apart) and 2 Y at 2.48 Å. The shortest Y–Y distance is 3.57 Å, Y–Ti 3.57 Å and Ti–Ti 3.57 Å.", "Formation energy: −3.692 eV per atom, from hcp Y (space group P6_3/mmc, ferromagnetic in SCAN, unlike the real metal), ω-Ti (space group P6/mmm, ferrimagnetic in SCAN, unlike the real metal; SCAN puts this form 27 meV per atom lower than hcp Ti) and O₂ molecules.", "Magnetism: no moments survive from a start with parallel spins.", "Band gap (SCAN): 3.31 eV, indirect, from X to Γ. The least direct gap is 3.33 eV, at Γ."]}, "run_times": {"this_calculation": ["VASP, SCAN single point, 2 runs (22 atoms): 3.5 min (3×3×3 k-mesh, spin-polarised, light settings) and 5.3 min (5×5×5 k-mesh) on 4 vCPUs (Intel Xeon).", "The learned potential PET-OMat, finite-difference Hessian to precondition DFT's relaxation (22 atoms): 9 s on 4 vCPUs (AMD EPYC).", "VASP, SCAN relaxation (22 atoms, 3×3×3 k-mesh, 3 steps): 7.5 min on 4 vCPUs (Intel Xeon).", "VASP, SCAN single point with band energies (22 atoms, 4×4×4 k-mesh, bands at 25 k-points): 14 min on 4 vCPUs (Intel Xeon).", "Together these used 2.0 vCPU-hours."]}}